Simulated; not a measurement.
{"formula": "Ba2LaFe3O8", "space_group": "P4/mmm", "property": "magnetocrystalline anisotropy and orbital moments", "method": {"name": "r²SCAN with spin–orbit coupling, in the projected form, by second variation", "program": "dft", "known_error": "On insulators with first-row d³ or high-spin d⁵ ions in our tests, it missed the measured anisotropy by up to 0.35 meV per magnetic atom. On eight of those in the DFT code, second variation missed by up to 0.13 meV, which was half of that crystal's measured value, and gave the wrong sign for one with a tiny anisotropy. r²SCAN has no unique form for spins that can tilt. On 60 random magnets with small cells, in the DFT code but with older PAW data and coarser k-meshes, the spin–orbit part in its multicollinear form, which we trust less, differed from the projected form's by a median of 21%, and had the other sign for 6. In the projected form, second variation came within 10% of self-consistent runs for 56 of the 58 of those that had both."}, "notes": ["The anisotropy is for 0 K, and includes the dipolar energy. We haven't tested the orbital moments against measurements.", "The remaining notes are on the crystal's structure and ground state.", "In our tests on oxides, the gap in r²SCAN with a U missed measured ones by 0.5 eV on average, and was about as often too wide as too narrow.", "r²SCAN+U can choose the wrong magnetic order, or give one to a crystal that really has none."], "caution": "Some of these results are doubtful; see the notes after them.", "values": {"anisotropy_constant_MJ_per_m3": -0.63, "anisotropy_energy_meV_per_magnetic_atom": -0.25, "easy_plane_at_right_angles_to": "c", "direction_is_clear_of_the_known_error": false, "orbital_moments_μB": {"spins along c": {"Fe1": 0.02, "Fe2": 0.016, "O2": -0.001}, "spins along a": {"Fe1": 0.019, "Fe2": 0.02, "O2": 0.003}}}, "structure": {"cell": {"a": 3.978, "c": 11.975}, "sites": [["Ba", "2g", 0, 0, 0.3411], ["La", "1a", 0, 0, 0], ["Fe", "1d", 0.5, 0.5, 0.5], ["Fe", "2h", 0.5, 0.5, 0.1685], ["O", "2e", 0, 0.5, 0.5], ["O", "2h", 0.5, 0.5, 0.3213], ["O", "4i", 0, 0.5, 0.1279]], "relaxed_in": "r²SCAN+U (U = 2.5 eV on Fe)", "starting_structure": "a guess, made by putting other elements into another crystal's structure, and relaxing or resizing it with learned potentials"}, "ground_state": {"method": "r²SCAN+U", "program": "dft", "energy_above_hull_meV_per_atom": 3, "magnetic_order": "antiferromagnetic"}, "notes_on_the_results": {"notes": ["In the calculated order, spins are opposed in all of the Fe1–Fe2 pairs at 3.97 Å and in all of the Fe1–Fe1 pairs at 3.98 Å. An element's sites are numbered as they come in the structure. The real crystal's pattern can be another.", "Spin–orbit coupling is added to the collinear state by second variation. In r²SCAN the spin moments within atomic spheres are Fe1 ±3.75, Fe2 ±3.53, O2 ±0.20 μB. This calculation leaves out the U, so its moments and gap differ from the ground state's. Without spin–orbit coupling, and on a rough k-mesh, the gap is about 1.0 eV.", "The spins come out lying in the plane at right angles to c. Along c they cost 0.249 meV per magnetic atom more, so K = −0.63 MJ/m³. In our tests on insulators semilocal functionals have missed by as much as this K, so which direction is easiest is in some doubt.", "In meV per magnetic atom, the energy along a less that along c is made of −0.253 from spin–orbit coupling in second variation and +0.004 from the dipolar fields between the atoms (without a sample's shape). Half the change in each element's spin–orbit energy is Ba +0.009, La −0.032, Fe −0.225, O −0.004. That splits what two elements cause together equally between them, and would add up to the first part if second order were exact.", "Orbital moments are means over a site's atoms, projected on orthogonalised (Löwdin) atomic orbitals, in second variation, and positive where parallel to the atom's spin.", "The dipolar part is summed over the spin density of the run without spin–orbit coupling. It leaves out each atom's field on itself, taking an atom to be all the points that lie nearest to it. With touching spheres as the atoms, it would be +0.007 meV per magnetic atom, in place of +0.004.", "In its projected form, r²SCAN sees the spin density only along the direction that is being tested, so a tilt of the spins away from that direction has no exchange field.", "The finest k-mesh has 600 points, with a smearing of 0.05 eV. The directions are compared by their free energies at that smearing. The PAW data and the cutoff, of 594 eV, are the defaults of the DFT code."]}, "run_times": {"this_property": ["r²SCAN single point, 2 runs (28 atoms, spin-polarised): 8 s (25 k-points) and 10 s (75 k-points) on 8 vCPUs (Intel Xeon).", "NumPy and SciPy, dipolar sum over the spin density: 10 s on 8 vCPUs (Intel Xeon).", "r²SCAN single point with force-theorem magnetic anisotropy, continued from the converged state (28 atoms, 75 k-points, 600-point k-mesh for the non-self-consistent bands, spin-polarised): 3.9 min on 8 vCPUs (Intel Xeon).", "Together these used 35 vCPU-minutes."]}}